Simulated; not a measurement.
{"formula": "C8H4CuN2O4", "space_group": "Pnma", "property": "relaxed structure and formation energy", "method": {"name": "r²SCAN+rVV10", "program": "dft", "known_error": "On molecular and organic crystals with hydrogen in our tests, none with a Hubbard U, it put 14 formation energies 0.1 eV per atom below their measured enthalpies, and made volumes 5% too small, on average. Its competing phases and elements may have used any of our builds. Put on one zero, their energies agreed within 0.13 meV per atom in nine of ten, but about one magnetic run in fifty ended in another state."}, "notes": ["The hull is built from a list of measured and predicted phases of these elements, in the same method. Most of those were relaxed by a learned potential and then loosely by DFT, which in a few left the potential's cell as it was.", "In our tests the cohesive energies of 22 transition metals missed by 0.4 eV per atom on average, and a compound carries its elements' errors in proportion.", "The formation energy leaves out zero-point energy, which matters with so much hydrogen.", "An organic compound can lie far above the hull and still keep, since its bonds change only over high barriers.", "The groups are judged by their atoms' distances, and leave out bonds to metals.", "A label such as C1 counts that element's sites, in the structure's order.", "The formation energy is relative to fcc Cu, graphite, O₂ molecules, N₂ molecules and H₂ molecules.", "Our list of phases has no other structure of this formula, so none was compared.", "r²SCAN binds monovalent Cu in oxides too weakly against divalent Cu and the metal, by about 0.1 eV for each Cu atom in our test against measurement. So it makes Cu₂O unstable against CuO and Cu, though the real one is stable.", "Its gap is called direct or indirect in the zone of the magnetic cell, which is twice as large as the crystal's primitive cell and folds its bands.", "Without a U, the gap in r²SCAN+rVV10 of a compound with moments on an open d shell can be several times too narrow.", "r²SCAN+rVV10 can choose the wrong magnetic order, or give one to a crystal that really has none."], "values": {"formation_energy_eV_per_atom": -0.255, "energy_above_hull_meV_per_atom": 333, "cohesive_energy_eV_per_atom": 5.31, "band_gap_eV": 0.97, "gap_is_direct": false, "least_direct_gap_eV": 1.0, "density_g_per_cm3": 2.28, "volume_Å3_per_atom": 9.82, "magnetic_order": "antiferromagnetic", "kind_of_order_is_decided_in_this_method": true, "net_moment_μB_per_formula_unit": 0.0, "covalent_groups_of_non_metals_per_formula_unit": {"C4O4": 1, "C4H4N2": 1}, "dimensions_of_bonding": 2, "is_polar": false, "nearest_neighbours_Å": {"C–H": 1.08, "C–O": 1.22, "C–N": 1.33, "Cu–O": 1.97}, "neighbours": {"Cu": "4 O (2 at 1.97 to 2.03, 1 at 2.33 and 1 at 2.69 Å) and 2 N at 1.97 Å [CuO₄N₂ octahedron, uneven bonds, angles 79 to 109°]", "C1, C2, C3 and C4": "1 O at 1.22 to 1.27 Å and 2 C at 1.43 to 1.51 Å", "C5 and C6": "1 H at 1.08 Å, 1 N at 1.33 to 1.34 Å and 1 C at 1.38 to 1.39 Å (N–C–C 121°)", "O1": "1 C at 1.22 Å", "O2": "1 C at 1.26 Å and 1 Cu at 2.03 Å (C–O–Cu 111°)", "O3": "1 C at 1.24 Å and 1 Cu at 2.33 Å (C–O–Cu 154°)", "O4": "1 C at 1.27 Å and 2 Cu at 1.97 and 2.69 Å", "N": "2 C at 1.33 and 1.34 Å (118° apart) and 1 Cu at 1.97 Å", "H1 and H2": "1 C at 1.08 Å"}, "shortest_distances_of_other_pairs_Å": {"Cu–C": 2.74}, "lowest_mixture_of_other_formulas": [{"formula": "C3H3O3N3", "space_group": "C2/c", "share_of_atoms": 0.316, "formation_energy_eV_per_atom": -0.711, "structure_is_from": "the Materials Project"}, {"formula": "C", "share_of_atoms": 0.289}, {"formula": "NH4HCO3", "space_group": "Pccn", "share_of_atoms": 0.263, "formation_energy_eV_per_atom": -0.965, "structure_is_from": "the Materials Project"}, {"formula": "CO2", "space_group": "Pa-3", "share_of_atoms": 0.079, "formation_energy_eV_per_atom": -1.384, "structure_is_from": "the Materials Project"}, {"formula": "Cu", "share_of_atoms": 0.053}], "energy_above_that_mixture_meV_per_atom": 333}, "structure": {"cell": {"a": 7.318, "b": 6.687, "c": 15.242}, "sites": [["Cu", "4c", 0.081, 0.25, 0.1753], ["C", "4c", 0.0263, 0.25, 0.5007], ["C", "4c", 0.1485, 0.25, 0.4208], ["C", "4c", 0.3677, 0.25, 0.0598], ["C", "4c", 0.4851, 0.25, 0.1349], ["C", "8d", 0.0373, 0.6468, 0.1096], ["C", "8d", 0.1607, 0.6464, 0.2477], ["O", "4c", 0.049, 0.25, 0.5803], ["O", "4c", 0.1961, 0.25, 0.0543], ["O", "4c", 0.3162, 0.25, 0.4098], ["O", "4c", 0.4387, 0.25, 0.2151], ["N", "8d", 0.0987, 0.5441, 0.1786], ["H", "8d", -0.0178, 0.564, 0.0551], ["H", "8d", 0.2071, 0.5622, 0.3041]], "relaxed_in": "r²SCAN+rVV10", "before_relaxation": {"source": "a measured one from the Crystallography Open Database", "space_group": "Pnma", "cell": {"a": 7.3, "b": 6.811, "c": 15.614}, "sites": [["Cu", "4c", 0.0652, 0.25, 0.1755], ["C", "4c", 0.0129, 0.25, 0.4927], ["C", "4c", 0.1368, 0.25, 0.4155], ["C", "4c", 0.356, 0.25, 0.0671], ["C", "4c", 0.4743, 0.25, 0.1393], ["C", "8d", 0.0377, 0.6485, 0.1096], ["C", "8d", 0.1291, 0.6478, 0.2489], ["O", "4c", 0.0348, 0.25, 0.5702], ["O", "4c", 0.1824, 0.25, 0.0614], ["O", "4c", 0.3044, 0.25, 0.406], ["O", "4c", 0.428, 0.25, 0.2185], ["N", "8d", 0.0832, 0.5462, 0.1789], ["H", "8d", 0.005, 0.5819, 0.0599], ["H", "8d", 0.1616, 0.5808, 0.2985]]}}, "measured": ["Measured at an unlisted temperature: a = 7.300 Å, b = 6.811 Å and c = 15.614 Å (Acta Crystallographica C, 2001; COD 2011816). The relaxed volume is 3.9% smaller. In the measured cell, the relaxed fractional coordinates put every atom but H within 0.24 Å of its measured place, and every H within 0.37 Å. A measured place of H is often rough, above all where it was found with X-rays, which hardly see H and put it too near the atom that it is bonded to. One Cu atom's 3 nearest O in the measured crystal lie at a mean of 2.07 Å, and in the relaxed one the same atoms lie at a mean of 2.11 Å. Either the calculation or the measurement may be at fault, since published coordinates are often much less sure than the cell."], "notes_on_the_results": {"notes": ["DFT reaches this structure both by itself and after a learned potential has taken the relaxation's first steps. No distortion of lower symmetry was looked for, except any that an order of spins or orbitals brings, so the crystal may be unstable against one.", "Through its 4 O and 2 N, Cu shares corners with 2 Cu (Cu–O–Cu 135°). That count leaves out C.", "The strongest bonds, judged by their lengths, form layers, and the shortest contact between those is H–H at 1.90 Å. Between atoms other than H it is C–O at 3.10 Å."]}, "run_times": {"relaxation_and_ground_state": ["The learned potential PET-MAD, first guess at the structure, which DFT may not use (76 atoms): 24 s on 4 vCPUs (Intel Xeon).", "r²SCAN+rVV10 single point, 16 runs: from 15 s (76 atoms, 24 k-points, light settings) to 71 s (152 atoms, 12 k-points, spin-polarised, light settings) on 16 vCPUs, summing to 9.4 min.", "r²SCAN+rVV10 relaxation, 8 runs: from 39 s (76 atoms, 60 k-points, spin-polarised, 2 steps) to 3.1 min (152 atoms, 16 k-points, spin-polarised, 11 steps) on 16 vCPUs, summing to 11 min.", "r²SCAN+rVV10 single point with band energies, 3 runs (152 atoms, 32 k-points, spin-polarised): from 1.9 min (bands at 10 k-points) to 4.5 min (bands at 46 k-points) on 16 vCPUs (AMD EPYC), summing to 10 min.", "Together these used 8.3 vCPU-hours."]}}